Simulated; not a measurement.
{"formula": "Ca4GdO(BO3)3", "space_group": "Cm", "property": "relaxed structure and ground state", "method": {"name": "r²SCAN", "program": "VASP 6.6.1", "in_general": "The crystal is relaxed with density functional theory in VASP, a plane-wave PAW code, using r²SCAN, a meta-GGA functional, with spin. DFT starts from a learned potential's guess (PET-MAD or PET-OMat) where that lies near the starting structure, and from the starting structure too where the guess goes far. A few collinear magnetic orders are tried wherever a moment survives, and the relaxation keeps the starting symmetry unless such an order lowers it. All this is at 0 K, for perfectly ordered crystals, without zero-point energy, spin–orbit coupling, a Hubbard U or long-range dispersion forces. VASP gives the energies, forces and stresses, and our own optimiser moves the atoms and the cell, with the stress corrected for the finite cutoff."}, "caution": "Some of these results are doubtful; see the notes after them.", "structure": {"cell": {"a": 8.073, "b": 15.984, "c": 3.551, "beta": 101.33}, "sites": [["Ca", "4b", 0, 0.1127, 0], ["Ca", "4b", 0.1227, 0.3174, 0.3285], ["Gd", "2a", 0.3592, 0, 0.6722], ["B", "2a", 0.7341, 0, 0.3731], ["B", "4b", 0.3096, 0.1944, 0.755], ["O", "2a", 0.1852, 0, 0.0916], ["O", "2a", 0.5599, 0, 0.2761], ["O", "4b", 0.1523, 0.1718, 0.5576], ["O", "4b", 0.3201, 0.4253, 0.4212], ["O", "4b", 0.3284, 0.2687, 0.9516], ["O", "4b", 0.4476, 0.1429, 0.7515]], "relaxed_in": "r²SCAN", "starting_structure": "a measured one from the Crystallography Open Database", "before_relaxation": {"space_group": "Cm", "cell": {"a": 8.078, "b": 15.981, "c": 3.552, "beta": 101.26}, "sites": [["Ca", "4b", 0, 0.1127, 0], ["Ca", "4b", 0.1203, 0.3184, 0.3258], ["Gd", "2a", 0.3585, 0, 0.6737], ["B", "2a", 0.7347, 0, 0.3748], ["B", "4b", 0.3076, 0.1944, 0.7556], ["O", "2a", 0.1844, 0, 0.0949], ["O", "2a", 0.5609, 0, 0.2824], ["O", "4b", 0.151, 0.1724, 0.5591], ["O", "4b", 0.3196, 0.4254, 0.4227], ["O", "4b", 0.3275, 0.2684, 0.951], ["O", "4b", 0.4447, 0.143, 0.7518]]}}, "values": {"volume_Å3_per_atom": 12.48, "density_g_per_cm3": 3.77, "formation_energy_eV_per_atom": -3.221, "cohesive_energy_eV_per_atom": 6.49, "band_gap_eV": 4.71, "least_direct_gap_eV": 4.71, "magnetic_order": "ferromagnetic", "net_spin_moment_μB_per_formula_unit": 7.0, "largest_atomic_spin_moment_μB": 6.84}, "measured": ["Measured at an unlisted temperature: a = 8.078 Å, b = 15.981 Å, c = 3.552 Å and β = 101.26° (Mougel et al., Journal of Materials Chemistry, 1998; COD 7209446). The relaxed volume is 0.1% smaller. In the measured cell, the relaxed fractional coordinates put every atom within 0.03 Å of its measured place."], "notes_on_the_results": {"notes": ["Relaxed Ca₄GdO(BO₃)₃: space group Cm, 18 atoms in the primitive cell, 12.48 Å³ per atom, 3.77 g/cm³", "Neighbours: Ca1 has 6 O at 2.32 to 2.37 Å [CaO₆ octahedron, angles 80 to 101°]. Ca2 has 7 O at 2.33 to 2.84 Å [1 more O at 2.96 Å]. Gd has 6 O at 2.24 to 2.42 Å [GdO₆ octahedron, angles 76 to 104°; 2 more O at 3.20 Å]. B1 and B2 have 3 O at 1.37 to 1.39 Å. O1 has 2 Gd at 2.24 and 2.25 Å and 2 Ca at 2.32 Å. O2 has 1 B at 1.38 Å and 2 Gd at 2.35 and 2.42 Å. O3 and O4 have 1 B at 1.37 to 1.38 Å and 3 Ca at 2.32 to 2.46 Å. O5 has 1 B at 1.37 Å and 4 Ca at 2.33 to 2.84 Å. O6 has 1 B at 1.39 Å, 2 Ca at 2.34 Å and 1 Gd at 2.39 Å. The shortest Ca–B distance is 2.75 Å, Ca–Ca 3.55 Å, Gd–Gd 3.55 Å and Ca–Gd 3.79 Å.", "Formation energy: −3.221 eV per atom, from fcc Ca (space group Fm-3m), ferromagnetic hcp Gd (space group P6_3/mmc), α-rhombohedral B (space group R-3m) and O₂ molecules.", "Magnetism: undecided, since the lowest states are too close to rank with confidence. One has opposed spins and no net moment, and the results here are for another, which is ferromagnetic, with a net moment of 7.00 μB per formula unit (μ₀M = 0.363 T). The moments within atomic spheres, whose radii are about 0.4 of each atom's shortest bond and so grow with it, are Gd 6.84 μB.", "No state is clearly lower than this one, of those found from seven collinear starts. On the structure relaxed from parallel spins, rougher runs with fewer k-points give the states these energies in meV per Gd, by the share of Gd–Gd pairs that are opposed: half at 3.55 Å, all at 8.07 Å and half at 8.95 Å, −7.5; all at 3.55 Å, none at 8.07 Å and all at 8.95 Å, −3.2; all at 3.55 Å, none at 8.07 Å and none at 8.95 Å, −2.5; none at 3.55 Å, none at 8.07 Å and all at 8.95 Å, −0.7; parallel, 0. With the full k-points, and relaxed only where that promised a gain, the best other state lies 2.7 meV per Gd lower. That is within these runs' error, and here parallel spins are shown. The list leaves out further states, from −0.5 up.", "By our own fit to the orders' energies, the couplings compete. So a non-collinear order, which this search leaves out, is likely to be lower.", "Band gap (r²SCAN): 4.71 eV, direct, at Γ. Both edges belong to the minority spin."]}, "run_times": {"this_calculation": ["VASP, r²SCAN single point, 8 runs (spin-polarised, light settings): from 4.8 min (18 atoms, 20 k-points) to 16 min (36 atoms, 12 k-points) on 4 vCPUs (Intel Xeon), summing to 74 min.", "VASP, r²SCAN single point, 6 runs (spin-polarised): from 6.0 min (36 atoms, 10 k-points, light settings) to 49 min (36 atoms, 64 k-points) on 16 vCPUs, summing to 2.0 h.", "VASP, r²SCAN single point, 2 runs (72 atoms, spin-polarised): 52 min (3×3×3 k-mesh) and 1.9 h (32 k-points) on 32 vCPUs (AMD EPYC).", "The learned potential PET-OMat, finite-difference Hessian to precondition DFT's relaxation (18 atoms): 11 s on 4 vCPUs (AMD EPYC).", "VASP, r²SCAN relaxation (18 atoms, 24 k-points, spin-polarised, 2 steps): 25 min on 16 vCPUs (AMD EPYC).", "VASP, r²SCAN single point with band energies (18 atoms, 128 k-points, bands at 99 k-points, spin-polarised): 45 min on 16 vCPUs (AMD EPYC).", "Together these used 143 vCPU-hours."]}}